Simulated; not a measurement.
{"property": "core-level binding energies and their shifts (XPS)", "surface": "hydroxylated monoclinic ZrO₂(-111), with 4.5 bridging OH per nm²", "species": "SiHCl3 (trichlorosilane), adsorbed whole. 2 of its Cl are each bonded to 1 Zr of the surface; its Si is bonded to 2 O of the surface. Within the slab 1 Zr–O bond opened.", "structure_from": "r²SCAN+rVV10 in our DFT code relaxed it, after a search with a learned potential. It's the lowest structure found in which the adsorbate stays whole, but the search also met a lower product of a reaction. In that functional it lies at -2.16 eV from the clean slab and the free adsorbate.", "series": ["Core levels after adsorption of the chlorosilanes on hydroxylated monoclinic ZrO₂(-111), with 4.5 bridging OH per nm², changing the number of Cl", "Core levels after adsorption of SiHCl3 on hydroxylated crystalline oxides, changing the oxide", "Core levels after adsorption of SiHCl3 on monoclinic ZrO₂(-111), changing how the surface is ended"], "slab": "The slab was cut from the bulk crystal, with 3 trilayers, of which the lowest is held. Water was split on it, at places that were sought with the learned potential PET-MAD and ranked in r²SCAN+rVV10. Its back has the same ending, which is held too. Here its cell has 13 H, 78 O, 36 Zr, Si and 3 Cl in all, on 1.33 nm², which makes 0.75 of the added species per nm². Every OH bridges two Zr, whereas half of those on the like face of HfO₂ are terminal, so the two differ in their sites as well as their cation.", "definition": "A binding energy is the energy that takes one electron out of that atom's core shell, with the other electrons relaxed and the nuclei held, as in the main line of an X-ray photoelectron spectrum (XPS). It counts from the clean face's vacuum level, with the substrate's own lines held where they are on the clean face, as spectra are aligned in practice. A measured spectrum counts from the sample's Fermi level, and so lies several eV lower, so it's the distances between the lines here, the substrate's included, that compare with one. A shift is this line less the other, so that a positive one is a higher binding energy. Its initial-state part is the change in the depth of the shell's Kohn–Sham level without a hole, and its final-state part is the rest, which is negative where the hole is better screened. Satellites, multiplets and vibrations are left out.", "method": "Plane-wave PAW DFT in VASP 6.6.1, in r²SCAN, HSE06 and PBEsol, all on that one structure, with a cutoff of 450 eV, real-space projectors, Gaussian smearing of 0.05 eV, the Γ point, and the Coulomb kernel cut off across the vacuum. The PAW files are H, O, Zr_sv, Si_GW and Cl_GW. Each energy is the difference of two self-consistent total energies, with and without the hole (ΔSCF). The hole is spherical and has no spin, and the rest of the core is frozen. The runs have no spin. The electron leaves the slab. Our own classical correction turns the thin slab, with a hole in every cell, into a thick solid with one hole. It treats the hole as a charge in a layered dielectric (after Komsa and Pasquarello, Phys. Rev. Lett. 110, 095505, 2013), whose permittivity is the slab's own answer to a field in r²SCAN. With a hole the bands' fillings are held, with few or no empty bands, so VASP's warnings of too few bands and of their order are expected. The energy is minimised until a step gains under 3 meV, or for at most 16 steps (twice, if those still gain over 30), in PBEsol from the ground state's orbitals, and then in each other functional from the last one's. That aims at the state which grows out of the ground state, though where the hole pulls an empty level down, electrons can drift into it. Charges are Bader's, from critic2, and count the hole's own. They're only a rough guide to a shift, since a hole makes its atom's basin swell, and the border between two atoms of one element moves easily. So a species' gain of Bader electrons overstates what the hole draws from the slab, most of all where its atom is bonded to the surface. A bond here is a distance within about 0.4 Å of the sum of two covalent radii.", "scale": "The calculation gives only differences, so each functional is made to match one measured line of each element, which no shift depends on: Si 2p3/2 at 107.1 eV in SiH4 gas (our estimate from the 107.3 eV that Ozaki et al., 2016 give for Si 2p, which we take for the doublet's centre); Cl 2p3/2 at 207.39 eV in HCl gas (as given by Beach, 1985); Zr 3d5/2 at 178.8 eV from the Fermi level in zirconium (as given by the X-Ray Data Booklet), with HSE06 made to match r²SCAN on ZrCl4 gas instead; O 1s at 539.9 eV in H2O gas (as given by Ozaki et al., 2016). ", "known_errors": "Our lab check was on OH, water and small molecules on oxides, half of them on TiO₂. r²SCAN missed 14 measured shifts between two lines of one element in one sample by 0.30 eV on average, or 11% of their mean size (HSE06 by 0.31 eV and PBEsol by 0.29 eV), and by 1.1 at most, and had the right sign in 14 of the 14 of 0.2 eV or more. It missed 4 distances between lines of unlike elements by 0.34 eV on average, or 0.16% (HSE06 by 0.26 eV and PBEsol by 0.53 eV), and by 0.5 at most. That met our own marks. It had no case like this one, with such a species on this sort of substrate, so these values' errors may be larger. A transition metal's own line in a compound is less sure: r²SCAN missed 6 measured shifts of Ti, Cr, Fe and Co between gases by 0.45 eV on average, or 18% (HSE06 by 0.30 eV). The scale of Zr is set in a metallic crystal, and carries over to other materials less well. On such scales r²SCAN's binding energies of gases were off from measurements by -0.1 to +0.1 eV for Sn, -1.2 to -0.3 eV for Ti, -1.1 to -0.3 eV for Cr, +0.3 to +0.4 eV for Fe and +0.2 to +0.9 eV for Co (at most 0.3%), and no other element was tested. A distance between such a line and another element's has that error too, and shifts between like compounds should be surer. On the molecules by which we chose the PAW files, r²SCAN's shifts differed on average from those of all-electron PySCF, whose whole core relaxes, by 0.18 eV for Si (7%; 6 molecules; 0.11 eV in the final-state part alone), 0.09 eV for Cl (3%; 7 molecules; 0.03 eV in the final-state part alone), 0.05 eV for Zr (2%; 4 molecules; 0.05 eV in the final-state part alone) and 0.03 eV for O (2%; 8 molecules; 0.05 eV in the final-state part alone). In tests on a few insulators and semiconductors, a line moved by 0.03 eV on average and 0.16 at most with the holes twice as far apart, at the same coverage (21 holes, in PBEsol); by 0.03 eV on average and 0.10 at most with a thicker slab (9 holes, in PBEsol); by 0.01 eV on average and 0.08 at most with a finer k-mesh (15 holes, in PBEsol); by 0.03 eV on average and 0.13 at most with a cutoff of 600 eV and exact projectors (9 holes, in r²SCAN). Between our thin slabs of one compound, the distance of the substrate's own lines from each other varies by up to about 0.4 eV (0.7 in SrTiO₃). No shift of a surface species from a free molecule was checked against measurements, and such a one also has the error of the face's vacuum level. The lines are for this coverage, and include the field of the species in the other cells. In three PBEsol tests outside metals, a quarter of the coverage moved a line by 0.14 to 0.37 eV, or 14 to 27% of the species' change to the vacuum level. A line also depends on its structure: bonds 0.02 Å shorter moved one molecule's Hf 4f by 0.22 eV.", "substrate": {"about": "Its own lines are of a hole on one atom near the clean slab's middle, which is only 5 Å under its outermost atoms, moved by their initial-state shifts to the mean of that element's atoms there.", "binding_energy_eV": {"Zr 3d5/2": {"r²SCAN": 186.1, "HSE06": 186.12, "PBEsol": 185.78}, "O 1s": {"r²SCAN": 534.66, "HSE06": 534.63, "PBEsol": 534.83}}, "standard_deviation_of_those_atoms'_levels_in_r²SCAN_eV": {"Zr": 0.05, "O": 0.22}, "electronic_permittivity_in_the_slab's_middle_in_r²SCAN": 4.9, "change_of_the_vacuum_level_from_the_clean_face's_in_r²SCAN_eV": 1.0}, "lines": [{"line": "Si 2p3/2", "atom": "Si1", "which_is": "Si in SiHCl3, bonded to H and 3 Cl, and to 2 O of the surface", "atoms_like_it_with_itself": 1, "bond_lengths_ang": {"H": [1.51], "Cl": [2.13, 2.3, 2.37], "surface O": [1.77, 1.77]}, "height_over_the_clean_face's_outermost_heavy_atom_ang": 0.8, "binding_energy_eV": {"r²SCAN": 106.84, "HSE06": 106.95, "PBEsol": 106.65}, "shifts": [{"from": "free SiHCl3's Si bonded to H and 3 Cl", "eV": {"r²SCAN": -2.71, "HSE06": -2.65, "PBEsol": -2.73}, "initial-state_part_in_r²SCAN_eV": -1.12, "final-state_part_in_r²SCAN_eV": -1.59}], "in_r²SCAN": {"bader_charge_without_and_with_the_hole_e": [2.94, 2.39], "species'_gain_of_bader_electrons_with_the_hole": 0.41, "correction_for_the_hole's_images_already_included_eV": 2.57}}, {"line": "Cl 2p3/2", "atom": "Cl2", "which_is": "Cl in SiHCl3, bonded to Si, and to Zr of the surface", "atoms_like_it_with_itself": 2, "bond_lengths_ang": {"Si": [2.37], "surface Zr": [2.65]}, "height_over_the_clean_face's_outermost_heavy_atom_ang": 1.4, "binding_energy_eV": {"r²SCAN": 203.25, "HSE06": 203.26, "PBEsol": 203.31}, "shifts": [{"from": "free SiHCl3's Cl bonded to Si", "eV": {"r²SCAN": -3.35, "HSE06": -3.33, "PBEsol": -3.28}, "initial-state_part_in_r²SCAN_eV": -1.64, "final-state_part_in_r²SCAN_eV": -1.71}], "in_r²SCAN": {"bader_charge_without_and_with_the_hole_e": [-0.71, 0.01], "species'_gain_of_bader_electrons_with_the_hole": 0.22, "correction_for_the_hole's_images_already_included_eV": 2.6}}, {"line": "Cl 2p3/2", "atom": "Cl3", "which_is": "Cl in SiHCl3, bonded to Si", "atoms_like_it_with_itself": 1, "bond_lengths_ang": {"Si": [2.13]}, "height_over_the_clean_face's_outermost_heavy_atom_ang": 2.9, "binding_energy_eV": {"r²SCAN": 203.14, "HSE06": 203.14, "PBEsol": 203.19}, "shifts": [{"from": "free SiHCl3's Cl bonded to Si", "eV": {"r²SCAN": -3.46, "HSE06": -3.46, "PBEsol": -3.4}, "initial-state_part_in_r²SCAN_eV": -2.13, "final-state_part_in_r²SCAN_eV": -1.33}], "in_r²SCAN": {"bader_charge_without_and_with_the_hole_e": [-0.76, 0.02], "species'_gain_of_bader_electrons_with_the_hole": 0.18, "correction_for_the_hole's_images_already_included_eV": 2.81}}, {"line": "Zr 3d5/2", "atom": "Zr4", "which_is": "surface Zr bonded to 6 O, and to Cl of the species", "atoms_like_it_with_itself": 2, "bond_lengths_ang": {"O": [2.05, 2.07, 2.07, 2.15, 2.3, 2.31], "species Cl": [2.81]}, "height_over_the_clean_face's_outermost_heavy_atom_ang": -1.5, "binding_energy_eV": {"r²SCAN": 186.28, "HSE06": 186.31, "PBEsol": 185.94}, "shifts": [{"from": "the substrate's own line", "eV": {"r²SCAN": 0.18, "HSE06": 0.18, "PBEsol": 0.16}, "initial-state_part_in_r²SCAN_eV": 0.14, "final-state_part_in_r²SCAN_eV": 0.04}], "in_r²SCAN": {"bader_charge_without_and_with_the_hole_e": [2.64, 2.68], "range_of_the_like_atoms'_initial-state_shifts_from_this_one_eV": [0.0, 0.11], "correction_for_the_hole's_images_already_included_eV": 2.28}}, {"line": "O 1s", "atom": "O5", "which_is": "surface O bonded to 3 Zr, and to Si of the species", "atoms_like_it_with_itself": 1, "bond_lengths_ang": {"Zr": [2.29, 2.31, 2.34], "species Si": [1.77]}, "height_over_the_clean_face's_outermost_heavy_atom_ang": -0.8, "binding_energy_eV": {"r²SCAN": 535.27, "HSE06": 535.29, "PBEsol": 535.4}, "shifts": [{"from": "the substrate's own line", "eV": {"r²SCAN": 0.61, "HSE06": 0.66, "PBEsol": 0.57}, "initial-state_part_in_r²SCAN_eV": 0.3, "final-state_part_in_r²SCAN_eV": 0.31}], "in_r²SCAN": {"bader_charge_without_and_with_the_hole_e": [-1.48, -0.91], "correction_for_the_hole's_images_already_included_eV": 2.39}}, {"line": "O 1s", "atom": "O6", "which_is": "surface O bonded to H and Zr, and to Si of the species", "atoms_like_it_with_itself": 1, "bond_lengths_ang": {"H": [0.96], "Zr": [2.2], "species Si": [1.77]}, "height_over_the_clean_face's_outermost_heavy_atom_ang": 0.4, "binding_energy_eV": {"r²SCAN": 537.08, "HSE06": 537.07, "PBEsol": 537.07}, "shifts": [{"from": "the substrate's own line", "eV": {"r²SCAN": 2.42, "HSE06": 2.44, "PBEsol": 2.24}, "initial-state_part_in_r²SCAN_eV": 1.05, "final-state_part_in_r²SCAN_eV": 1.37}], "in_r²SCAN": {"bader_charge_without_and_with_the_hole_e": [-1.46, -0.9], "correction_for_the_hole's_images_already_included_eV": 2.52}}], "agreement_of_the_functionals": {"shifts_whose_sign_they_agree_on": 6, "shifts_whose_sign_they_disagree_on": 0, "their_mean_span": "0.09 eV, or 4% of the shifts' mean size"}, "clean_face's_top_atoms'_binding_energies_in_r²SCAN_eV": ["O bonded to H and 2 Zr, 0.0 Å deep: 535.68", "O bonded to H and 2 Zr, 0.3 Å deep: 536.22", "Zr bonded to 7 O, 1.2 Å deep: 186.55", "O bonded to 3 Zr, 1.2 Å deep: 534.07", "Zr bonded to 6 O, 1.7 Å deep: 185.88", "O bonded to 4 Zr, 2.6 Å deep: 534.58", "Zr bonded to 7 O, 2.0 Å deep: 186.24", "O bonded to 3 Zr, 1.8 Å deep: 534.34", "O bonded to 3 Zr, 2.8 Å deep: 534.17"], "structure": {"about": "In Å, with z along the outward normal. The atoms with lines are numbered, and the rest of the species and the slab's nearest atoms follow.", "cell_ang": [[11.97, 0.0, 0.0], [-4.981, 11.115, 0.0], [0.0, 0.0, 23.0]], "atoms": ["Si1 0.00 0.00 0.00", "Cl2 1.23 1.96 0.52", "Cl3 -0.59 -0.09 2.05", "Zr4 1.12 -1.90 -2.38", "O5 0.55 0.23 -1.67", "O6 -1.31 1.09 -0.47", "H -0.75 -1.26 -0.36", "Cl 1.84 -1.35 0.29", "H -1.96 1.29 0.21", "H -2.53 -2.00 -0.56", "O 1.06 -2.26 -4.39", "O 3.07 -1.26 -2.71", "O -0.16 -3.42 -1.80", "O 2.33 -3.64 -2.08", "Zr -1.50 0.63 -2.62", "O -0.96 -1.34 -3.16", "Zr 1.65 2.24 -2.09", "H 3.27 0.84 -0.35", "O -0.15 2.18 -3.36", "O -3.08 -2.54 -1.14", "O -2.59 2.45 -2.64", "H 4.62 -1.34 -0.40", "O -3.38 0.04 -2.18", "O 3.38 1.18 -1.25", "O 2.61 1.39 -3.68", "O 0.51 4.05 -1.77", "Zr 4.26 -3.05 -2.57", "Zr 0.82 -5.31 -2.09", "Zr -1.97 -3.36 -2.85", "Zr -0.68 -1.30 -5.28", "O 5.11 -2.01 -0.88"]}, "run_times": ["the ground state of a slab in VASP, in PBEsol and then r²SCAN and then HSE06, with its answer to a field (131 atoms): 3,763 s on 16 vCPUs (AMD EPYC).", "a core hole of a slab in VASP, in PBEsol and then r²SCAN and then HSE06, 6 runs (131 atoms): 1,907 to 2,965 s each on 16 vCPUs (AMD EPYC, Intel Xeon)."]}